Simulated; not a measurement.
{"formula": "Si3N4", "crystal": "β-Si3N4", "space_group": "P6_3/m", "property": "how much a point defect lowers the lattice thermal conductivity", "of": {"defect": "As on N's site", "site": "6h (0.3303, 0.299, 0.25)", "charge": 0, "unpaired_electrons": 0, "guest's_distance_from_that_site_in_r²SCAN_Å": 0.91, "masses_amu": {"As": 74.9, "N": 14.0}, "1e20_per_cm3_as_percent_of_the_atoms": 0.1}, "series": ["Defects on N's site in β-Si3N4, at a charge of 0, as scatterers of heat", "As on N's site in β-Si3N4, at each charge, as a scatterer of heat", "As on N's site in different crystals, at a charge of 0, as a scatterer of heat"], "method": {"programs": "VASP 6.6.1 for the forces, phono3py 4.13 for three-phonon scattering and the Boltzmann equation, FourPhonon 1.3 for four-phonon scattering, and our own scripts for the sum over the three lowest branches, isotope scattering (by Tamura's formula), relaxations, force constants and T-matrix", "steps": ["The defect's spin and starting structure were taken from a separate search of ours in VASP, among several structures. By that search's energies in r²SCAN, set against HSE06's band edges, this is its stable charge for Fermi levels from 1.03 to 5.01 eV above the valence-band top, in a gap of 5.77 eV.", "It was relaxed in r²SCAN in supercells of 84 and 210 sites, and from r²SCAN's structure in HSE06 and in PBEsol in 84, each at that method's own lattice constants. Its distances and stretching constants are given for the large supercell in r²SCAN, and for the small one in the other two.", "In each of those, force constants were calculated for the guest and its first neighbours, and for any far-moved or spin-bearing atoms and their neighbours, by moves of ±0.02 Å, with symmetry used for equivalent atoms. In r²SCAN's small supercell that was done for the nearest 17 atoms, out to about the second neighbours, and every method takes the outer ones' part from there. HSE06 and PBEsol take the change from the small supercell to the large one from r²SCAN. Further out, to about 9 Å, the change in the force constants comes from the defect's strain and the pure crystal's third-order constants.", "Each phonon's rate of scattering is the T-matrix's, which holds to all orders for one defect in an endless crystal (after Mingo and others, 2010). It's averaged over the defect's orientations, multiplied by the concentration, and added to the phonon's other rates. A rate that is given for a frequency is a weighted mean over the phonons within about 12% of it, each scaled to it as the fourth power (or within about 20% and as the square, for the pure crystal's). So near a sharp resonance it can be far from the rate at that very frequency. Mass and bonds interfere, so their separate parts don't add up to the whole. A resonance here is a frequency at which one scattering channel's phase shift rises through an odd multiple of π/2, where that channel scatters as strongly as it can. It may be sharp or very broad, and is counted only if the shift goes on by at least 0.1π before it falls back. The shifts are found with the crystal's spectrum smoothed over about 0.2% of its highest frequency, so a resonance that needs a sharper feature of that spectrum, such as a flat band's edge, isn't counted. In 200 tests on coarser grids of frequencies and wavevectors, 96% gave the same result within 3%. In the others the lowest resonance moved by up to 60%, or was found on only one grid.", "The pure crystal was relaxed in each method, at 0 K and with no thermal expansion. HSE06's was relaxed in r²SCAN with the hybrid's change in the forces and stress added, as found in a supercell of 84 atoms.", "Its harmonic force constants come from moving each atom by ±0.02 Å, in r²SCAN in a supercell of 210 atoms. HSE06's and PBEsol's are those, plus the method's own difference from r²SCAN in 84 atoms. Each supercell has one k-point, away from Γ, and a cutoff of 420 eV. The dipoles' long-range part has VASP's Born charges in PBEsol, and the electronic permittivity in r²SCAN from our DFT code. It's multiplied by 1.01 in HSE06 and 0.93 in PBEsol, as fitted to their distant force constants.", "Its third- and fourth-order constants were fitted to the forces in small, randomly shaken supercells, in r²SCAN and in PBEsol. HSE06 has no fit of its own. It takes r²SCAN's, with the third order multiplied by 1.01, the ratio of the two methods' cubic forces in one shaken supercell.", "The conductivity is the lattice's alone, with three-phonon, four-phonon and natural isotope scattering, and is a mean over directions unless one is named. Relaxation times were summed over a mesh of 1,701 wavevectors, except in the three lowest branches, which our own script summed over 6,000 distinct ones that crowd towards Γ. There the three- and four-phonon rates are interpolated, with the three-phonon ones near Γ calculated on meshes two and four times as fine. For longer waves than were calculated, both are taken to fall as the square of the frequency. What the full solution of the Boltzmann equation adds to the relaxation times' result was taken from a mesh of 275 wavevectors, and the tunnelling between branches was added."], "known_error": "This method missed our pass mark against measurements at 300 K. For 11 impurities that give few free carriers, r²SCAN's added thermal resistivity is typically off by a factor of 1.6, either way, where the mark was 1.5. The worst three are off by 2.5 to 3, and the conductivity itself typically by 22%. Of 21 pairs of their samples that differ clearly, 15 are in the right order. A twelfth impurity gave no result. The change in the force constants is cut off beyond the nearest atoms, in every method alike. Against r²SCAN's own forces for a frozen sound wave, on ten dopants, that put the bonds' part of the scattering off by about 10% in the middle of the acoustic band, and by a typical factor of 1.5 (2.7 at worst) at the lowest frequencies tested, either way. Against published calculations of 12 defects, r²SCAN's added resistivity is within 40% for nine. For three shallow dopants it's about two to four times smaller than theirs, which we haven't explained."}, "results": {"r²SCAN": {"mean_conductivity_at_300_K_W_per_m_K": {"pure": 208, "1e17 per cm³": 207, "1e18 per cm³": 200, "1e19 per cm³": 159, "1e20 per cm³": 78.4, "1e21 per cm³": 31.8}, "defects_per_cm3_that_lower_it_by": {"a tenth": 3e+18, "half": 4.7e+19}, "with_1e20_defects_per_cm3": {"fall_at_300_K_percent": 62, "added_thermal_resistivity_at_300_K_m_K_per_kW": 7.9, "conductivity_at_300_K_with_part_of_the_scattering_W_per_m_K": {"the change of mass alone": 103, "the change of the bonds alone": 114}, "other_conductivities_W_per_m_K": {"across c, at 300 K": {"pure": 143, "with_defects": 61.1}, "along c, at 300 K": {"pure": 337, "with_defects": 113}, "at 200 K": {"pure": 395, "with_defects": 113}, "at 400 K": {"pure": 137, "with_defects": 62.2}, "at 600 K": {"pure": 80.8, "with_defects": 45.3}, "with boundaries that limit free paths to 20 nm, at 300 K": {"pure": 25.1, "with_defects": 17.3}, "with boundaries that limit free paths to 100 nm, at 300 K": {"pure": 66.8, "with_defects": 31.0}, "with boundaries that limit free paths to 1000 nm, at 300 K": {"pure": 143, "with_defects": 46.8}}, "below_which_half_of_the_heat_is_carried_by_relaxation_times_at_300_K": {"frequency_THz": {"pure": 5.0}, "free_path_nm": {"pure": 260}}, "mean_scattering_rates_of_phonons_at_300_K_per_ns": {"2 THz": {"by_the_defects": 2.0, "by_their_mass_alone": 0.81, "by_their_bonds_alone": 0.47, "in_the_pure_crystal": 5.8}, "3 THz": {"by_the_defects": 130, "by_their_mass_alone": 11, "by_their_bonds_alone": 6.5, "in_the_pure_crystal": 13}, "4 THz": {"by_the_defects": 120, "by_their_mass_alone": 77, "by_their_bonds_alone": 11, "in_the_pure_crystal": 17}, "6 THz": {"by_the_defects": 150, "by_their_mass_alone": 110, "by_their_bonds_alone": 110, "in_the_pure_crystal": 37}, "8 THz": {"by_the_defects": 120, "by_their_mass_alone": 74, "by_their_bonds_alone": 130, "in_the_pure_crystal": 52}, "12 THz": {"by_the_defects": 130, "by_their_mass_alone": 58, "by_their_bonds_alone": 110, "in_the_pure_crystal": 86}}}, "lowest_resonance": {"frequency_THz": 3.4}, "the_guest's_neighbours": [{"to": "1 Si", "distance_Å": 2.16, "stretching_constant_eV_per_Å2": 17.1}, {"to": "2 Si", "distance_Å": 2.19, "stretching_constant_eV_per_Å2": 15.8}], "N's_neighbours_in_the_pure_crystal": [{"to": "3 Si", "distance_Å": 1.74, "stretching_constant_eV_per_Å2": 15.7}], "principal_stiffnesses_against_moving_that_atom_alone_eV_per_Å2": {"As": [9.8, 23.1, 35.0], "N in the pure crystal": [9.0, 35.3, 41.6]}}, "HSE06": {"mean_conductivity_at_300_K_W_per_m_K": {"pure": 207, "1e17 per cm³": 206, "1e18 per cm³": 199, "1e19 per cm³": 158, "1e20 per cm³": 78.0, "1e21 per cm³": 31.7}, "defects_per_cm3_that_lower_it_by": {"a tenth": 3e+18, "half": 4.7e+19}, "with_1e20_defects_per_cm3": {"fall_at_300_K_percent": 62, "added_thermal_resistivity_at_300_K_m_K_per_kW": 8.0, "conductivity_at_300_K_with_part_of_the_scattering_W_per_m_K": {"the change of mass alone": 103, "the change of the bonds alone": 113}, "other_conductivities_W_per_m_K": {"across c, at 300 K": {"pure": 143, "with_defects": 60.9}, "along c, at 300 K": {"pure": 336, "with_defects": 112}, "at 200 K": {"pure": 391, "with_defects": 112}, "at 400 K": {"pure": 137, "with_defects": 62.2}, "at 600 K": {"pure": 81.0, "with_defects": 45.4}, "with boundaries that limit free paths to 20 nm, at 300 K": {"pure": 25.3, "with_defects": 17.5}, "with boundaries that limit free paths to 100 nm, at 300 K": {"pure": 67.2, "with_defects": 31.2}, "with boundaries that limit free paths to 1000 nm, at 300 K": {"pure": 143, "with_defects": 46.8}}, "below_which_half_of_the_heat_is_carried_by_relaxation_times_at_300_K": {"frequency_THz": {"pure": 5.0}, "free_path_nm": {"pure": 260}}, "mean_scattering_rates_of_phonons_at_300_K_per_ns": {"2 THz": {"by_the_defects": 2.0, "by_their_mass_alone": 0.8, "by_their_bonds_alone": 0.46, "in_the_pure_crystal": 6.0}, "3 THz": {"by_the_defects": 130, "by_their_mass_alone": 11, "by_their_bonds_alone": 6.6, "in_the_pure_crystal": 13}, "4 THz": {"by_the_defects": 120, "by_their_mass_alone": 77, "by_their_bonds_alone": 12, "in_the_pure_crystal": 17}, "6 THz": {"by_the_defects": 150, "by_their_mass_alone": 110, "by_their_bonds_alone": 110, "in_the_pure_crystal": 37}, "8 THz": {"by_the_defects": 120, "by_their_mass_alone": 73, "by_their_bonds_alone": 130, "in_the_pure_crystal": 53}, "12 THz": {"by_the_defects": 130, "by_their_mass_alone": 58, "by_their_bonds_alone": 110, "in_the_pure_crystal": 86}}}, "lowest_resonance": {"frequency_THz": 3.4}, "the_guest's_neighbours": [{"to": "1 Si", "distance_Å": 2.17, "stretching_constant_eV_per_Å2": 17.2}, {"to": "2 Si", "distance_Å": 2.19, "stretching_constant_eV_per_Å2": 15.9}], "N's_neighbours_in_the_pure_crystal": [{"to": "3 Si", "distance_Å": 1.73, "stretching_constant_eV_per_Å2": 15.9}], "principal_stiffnesses_against_moving_that_atom_alone_eV_per_Å2": {"As": [9.9, 23.2, 34.9], "N in the pure crystal": [9.1, 35.9, 42.2]}}, "PBEsol": {"mean_conductivity_at_300_K_W_per_m_K": {"pure": 165, "1e17 per cm³": 164, "1e18 per cm³": 159, "1e19 per cm³": 128, "1e20 per cm³": 64.2, "1e21 per cm³": 25.7}, "defects_per_cm3_that_lower_it_by": {"a tenth": 3.4e+18, "half": 5.1e+19}, "with_1e20_defects_per_cm3": {"fall_at_300_K_percent": 61, "added_thermal_resistivity_at_300_K_m_K_per_kW": 9.5, "conductivity_at_300_K_with_part_of_the_scattering_W_per_m_K": {"the change of mass alone": 86.6, "the change of the bonds alone": 89.6}, "other_conductivities_W_per_m_K": {"across c, at 300 K": {"pure": 113, "with_defects": 49.6}, "along c, at 300 K": {"pure": 267, "with_defects": 93.3}, "at 200 K": {"pure": 306, "with_defects": 89.6}, "at 400 K": {"pure": 110, "with_defects": 51.4}, "at 600 K": {"pure": 65.5, "with_defects": 37.6}, "with boundaries that limit free paths to 20 nm, at 300 K": {"pure": 23.3, "with_defects": 16.1}, "with boundaries that limit free paths to 100 nm, at 300 K": {"pure": 59.0, "with_defects": 27.9}, "with boundaries that limit free paths to 1000 nm, at 300 K": {"pure": 118, "with_defects": 40.9}}, "below_which_half_of_the_heat_is_carried_by_relaxation_times_at_300_K": {"frequency_THz": {"pure": 4.9}, "free_path_nm": {"pure": 210}}, "mean_scattering_rates_of_phonons_at_300_K_per_ns": {"2 THz": {"by_the_defects": 3.2, "by_their_mass_alone": 1.1, "by_their_bonds_alone": 0.81, "in_the_pure_crystal": 7.8}, "3 THz": {"by_the_defects": 180, "by_their_mass_alone": 15, "by_their_bonds_alone": 9.5, "in_the_pure_crystal": 17}, "4 THz": {"by_the_defects": 120, "by_their_mass_alone": 130, "by_their_bonds_alone": 18, "in_the_pure_crystal": 21}, "6 THz": {"by_the_defects": 140, "by_their_mass_alone": 100, "by_their_bonds_alone": 130, "in_the_pure_crystal": 45}, "8 THz": {"by_the_defects": 130, "by_their_mass_alone": 71, "by_their_bonds_alone": 130, "in_the_pure_crystal": 66}, "12 THz": {"by_the_defects": 130, "by_their_mass_alone": 52, "by_their_bonds_alone": 110, "in_the_pure_crystal": 110}}}, "lowest_resonance": {"frequency_THz": 3.2}, "the_guest's_neighbours": [{"to": "1 Si", "distance_Å": 2.19, "stretching_constant_eV_per_Å2": 15.5}, {"to": "2 Si", "distance_Å": 2.21, "stretching_constant_eV_per_Å2": 14.5}], "N's_neighbours_in_the_pure_crystal": [{"to": "3 Si", "distance_Å": 1.74, "stretching_constant_eV_per_Å2": 15.4}], "principal_stiffnesses_against_moving_that_atom_alone_eV_per_Å2": {"As": [9.6, 20.2, 30.9], "N in the pure crystal": [7.8, 33.8, 39.6]}}}, "agreement": "At 300 K, 1e20 of these defects per cm³ lower the mean conductivity by 62% in r²SCAN, 62% in HSE06 and 61% in PBEsol. So the methods agree closely on the added resistivity, whose largest value is 1.20 times the smallest. Beside that of the N that it replaces, the guest's mean stiffness is 21% lower in r²SCAN, 22% lower in HSE06 and 25% lower in PBEsol. In every method the changes of mass and of the bonds scatter about equally. The lowest resonance is at 3.4 THz in r²SCAN, 3.4 THz in HSE06 and 3.2 THz in PBEsol.", "structure": {"host": {"cell_in_Å": {"r²SCAN": {"a": 7.605, "c": 2.906}, "HSE06": {"a": 7.598, "c": 2.902}, "PBEsol": {"a": 7.626, "c": 2.911}}, "sites_in_r²SCAN": [["Si", "6h", 0.1754, 0.406, 0.25], ["N", "2c", 0.3333, 0.6667, 0.25], ["N", "6h", 0.3303, 0.299, 0.25]], "starting_structure": "a measured one from the Crystallography Open Database"}, "the_guest's_place_in_r²SCAN_as_fractions_of_the_cell": [0.2, 0.19, 0.251], "nearby_atoms_in_r²SCAN_in_Å_from_the_guest_with_x_along_a_and_y_in_the_plane_of_a_and_b": [["As", 0.0, 0.0, 0.0], ["Si", -1.39, 1.66, 0.0], ["Si", 1.48, 0.18, 1.6], ["Si", 1.48, 0.18, -1.6], ["N", -2.04, 1.11, 1.54], ["N", -2.04, 1.11, -1.54], ["N", 1.8, -1.53, 1.52], ["N", 1.8, -1.53, -1.52], ["Si", 1.69, -2.41, 0.0], ["N", 0.55, 0.69, -2.98], ["N", 0.55, 0.69, 2.98], ["N", -3.22, -1.01, 0.0], ["N", -0.86, 3.27, 0.0]]}, "notes": {"on all the methods": ["These values are for this defect alone, spread at random, with no clusters or precipitates. The higher concentrations may be far more than the crystal can dissolve.", "In r²SCAN the guest has moved 0.9 Å off the site of the N that it replaces, so it isn't a plain substitution.", "In r²SCAN the defect has less symmetry in the small supercell than in the large one. So where HSE06 and PBEsol split neighbours or stiffnesses that are alike in r²SCAN, that's probably their small supercell's doing.", "Spin–orbit coupling is left out.", "In r²SCAN, the added resistivity at 1e20 per cm³ changes by 1.3% without the finest mesh of wavevectors, by relaxation times, and by 0.86% if the second neighbours' own force constants come from the strain alone.", "Our conductivity of pure β-Si3N4 is about twice the measured one in r²SCAN and HSE06, and 1.5 times in PBEsol. Li and others (1999) found 69 W/(m K) across c and 180 along it, in single grains of a ceramic, and Tatsumi, Togo and Tanaka (arXiv:1612.08480), who quote that, calculated nearly the same. We haven't explained the gap, though fresh force constants in PBEsol gave our own value again within 5%. So our conductivities, and the shares by which defects lower them, may be much too high.", "The pure crystal's own force constants and scattering rates were calculated once beforehand, in 600 core-hours, which the runs below leave out."]}, "run_times": ["r²SCAN relaxation in VASP (84 atoms): 404 s on 16 vCPUs (AMD EPYC).", "r²SCAN force constants in VASP, 3 runs (84 atoms): 736 to 1,783 s each on 16 vCPUs (AMD EPYC).", "the change in the force constants, and the supercell's stability, 4 runs: 2 to 3 s each on 4 vCPUs (AMD EPYC, Intel Xeon).", "r²SCAN relaxation in VASP (210 atoms): 1,492 s on 32 vCPUs (AMD EPYC).", "r²SCAN force constants in VASP, 5 runs (210 atoms): 743 to 3,618 s each on 32 vCPUs (AMD EPYC, Intel Xeon).", "the T-matrix, and the Boltzmann equation in phono3py, 3 runs: 164 to 201 s each on 16 vCPUs (AMD EPYC, Intel Xeon).", "the scattering's phase shifts, for any resonances, 3 runs: 60 to 71 s each on 16 vCPUs (Intel Xeon).", "HSE06 relaxation in VASP (84 atoms): 502 s on 16 vCPUs (Intel Xeon).", "HSE06 force constants in VASP, 4 runs (84 atoms): 854 to 1,626 s each on 16 vCPUs (AMD EPYC, Intel Xeon).", "PBEsol relaxation in VASP (84 atoms): 147 s on 16 vCPUs (AMD EPYC).", "PBEsol force constants in VASP (84 atoms): 1,373 s on 16 vCPUs (AMD EPYC)."]}